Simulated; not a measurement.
{"formula": "Cu2MgSnSe4", "space_group": "P-42m", "property": "Seebeck coefficient against doping and temperature", "of": {"carriers": "electrons"}, "method": {"name": "Boltzmann equation at a constant relaxation time, on HSE06's bands with spin–orbit coupling", "program": "The DFT code and BoltzTraP2 26.3.1", "known_error": "In our tests on five undoped semimetals at 300 K, it had the wrong sign in two, and missed the measured coefficients by 8 to 79 μV/K, while it gave another, Fe₂VAl, a false gap of about 1 eV. In later tests with the DFT code on ScAs and WSi₂, whose bands overlap by over 1 eV, it had the right signs, and missed their small coefficients by up to 7 μV/K. Our only test on a doped crystal whose bands overlap by over 0.1 eV in r²SCAN was Cu₃SbSe₄, which is really a semiconductor, and there it missed measured coefficients by up to 370 μV/K. Our tests had bands that were fitted to HSE06's levels at fewer k-points."}, "notes": ["The undoped values hang on the gap, and the coefficient above all on the assumption that electrons and holes have the same relaxation time. At 300 K they hold only for a perfect crystal, since a real one's defects can outnumber so few carriers.", "Each mass is that of one parabolic band with as many electrons and the same conductivity or Seebeck coefficient. Those are of the electrons alone, and count the undoped crystal's own among them.", "The values without an axis are for grains of all orientations side by side.", "While one sign of carrier conducts, the coefficient depends on how the relaxation time changes with energy, and not on its length. The second set of values has scattering in proportion to the density of states, which in doped crystals missed measurements by more, nearly always falling short, and sometimes had the wrong sign.", "Doping only moves the Fermi level in the static crystal's bands, which is crude at 10²¹ per cm³. Phonon drag and polarons are left out, and whether the crystal can be so doped or so heated isn't calculated.", "The remaining notes are on the crystal's structure and ground state.", "r²SCAN puts Cu's and Ag's filled d levels too high, so such a compound's gap is typically 0.6 to 1.1 eV too narrow, and can close."], "caution": "Some of these results are doubtful; see the notes after them.", "structure": {"cell": {"a": 5.795, "c": 5.714}, "sites": [["Cu", "2e", 0.5, 0, 0], ["Mg", "1b", 0.5, 0.5, 0.5], ["Sn", "1c", 0, 0, 0.5], ["Se", "4n", 0.2518, 0.2518, 0.2259]], "relaxed_in": "r²SCAN", "starting_structure": "a calculated one from the Open Quantum Materials Database"}, "values": {"net_doping_per_cm3": [1e+18, 1e+19, 1e+20, 1e+21], "seebeck_coefficient_microvolt_per_K": {"300 K": [-289, -119, -42, null], "600 K": [-320, -204, -81, null], "900 K": [-170, -230, -116, null]}, "seebeck_coefficient_with_scattering_by_density_of_states_microvolt_per_K": {"300 K": [-241, -78, -14, null], "600 K": [-305, -141, -30, null], "900 K": [-244, -179, -49, null]}, "seebeck_coefficient_by_axis_microvolt_per_K": {"a": {"300 K": [-289, -119, -41, null], "600 K": [-320, -203, -80, null], "900 K": [-167, -228, -115, null]}, "c": {"300 K": [-288, -120, -42, null], "600 K": [-320, -206, -82, null], "900 K": [-178, -233, -117, null]}}, "conductivity_over_relaxation_time_1e18_per_ohm_m_s": {"300 K": [0.13, 1.3, 11, null], "600 K": [0.16, 1.2, 11, null], "900 K": [0.63, 1.3, 10, null]}, "conductivity_over_relaxation_time_by_axis_1e18_per_ohm_m_s": {"a": {"300 K": [0.14, 1.3, 11, null], "600 K": [0.16, 1.3, 11, null], "900 K": [0.64, 1.4, 10, null]}, "c": {"300 K": [0.13, 1.2, 11, null], "600 K": [0.15, 1.2, 10, null], "900 K": [0.6, 1.3, 10, null]}}, "undoped_seebeck_coefficient_microvolt_per_K": {"300 K": -388, "600 K": -205, "900 K": -144}, "undoped_seebeck_coefficient_with_scattering_by_density_of_states_microvolt_per_K": {"300 K": -690, "600 K": -362, "900 K": -251}, "undoped_seebeck_coefficient_by_axis_microvolt_per_K": {"a": {"300 K": -396, "600 K": -206, "900 K": -141}, "c": {"300 K": -373, "600 K": -203, "900 K": -152}}, "undoped_conductivity_over_relaxation_time_1e18_per_ohm_m_s": {"300 K": 0.00059, "600 K": 0.084, "900 K": 0.58}, "undoped_conductivity_over_relaxation_time_by_axis_1e18_per_ohm_m_s": {"a": {"300 K": 0.0006, "600 K": 0.086, "900 K": 0.6}, "c": {"300 K": 0.00056, "600 K": 0.08, "900 K": 0.56}}, "undoped_carriers_of_each_sign_per_cm3": {"300 K": 3400000000000000.0, "600 K": 5.3e+17, "900 K": 3.9e+18}, "fermi_level_above_the_conduction_band_bottom_eV": {"300 K": [-0.02, 0.07, 0.31, null], "600 K": [-0.09, 0.04, 0.29, null], "900 K": [-0.08, 0.0, 0.27, null]}, "conductivity_mass_in_electron_masses": {"300 K": [0.21, 0.22, 0.26, null], "600 K": [0.23, 0.23, 0.26, null], "900 K": [0.24, 0.24, 0.28, null]}, "seebeck_mass_in_electron_masses": {"300 K": [0.2, 0.21, 0.3, null], "600 K": [0.22, 0.23, 0.3, null], "900 K": [0.25, 0.26, 0.31, null]}, "highest_power_factor_over_relaxation_time_1e10_W_per_m_K2_s": {"300 K": 2.0, "600 K": 7.0, "900 K": 14}, "doping_at_that_power_factor_per_cm3": {"300 K": 6e+19, "600 K": 8e+19, "900 K": 1e+20}, "seebeck_coefficient_at_that_power_factor_microvolt_per_K": {"300 K": -55, "600 K": -91, "900 K": -108}, "with_a_coefficient_of_at_least_100_microvolt_per_K": {"highest_power_factor_over_relaxation_time_1e10_W_per_m_K2_s": {"300 K": 1.8, "600 K": 6.9}, "doping_at_that_power_factor_per_cm3": {"300 K": 9e+18, "600 K": 6e+19}, "seebeck_coefficient_at_that_power_factor_microvolt_per_K": {"300 K": -126, "600 K": -101}}, "gap_of_these_bands_eV": 0.4}, "ground_state": {"method": "r²SCAN", "program": "dft", "energy_above_hull_meV_per_atom": 25, "magnetic_order": "none"}, "notes_on_the_results": {"notes": ["HSE06's levels were calculated at every k-point. A rough fit to them, from r²SCAN's bands, served only to choose the first of those k-points.", "The bands have a gap of 0.40 eV, against an overlap of 0.18 eV in r²SCAN with spin–orbit coupling. HSE06 was made self-consistent on a thin k-mesh, which can widen a narrow gap by about 0.05 eV.", "Within 0.3 eV of their bottom, the conduction bands have minima at A (one valley) and at Γ (one valley, 0.17 eV higher). Valleys with a barrier of under 15 meV between them count as one. Where two bands cross, the interpolation can make the crossing look like a valley.", "The sums count the calculated bands' states within 1.2 eV of the band edges, with BoltzTraP2's limit on the Fermi function's argument (fd._FD_XMAX) set to 60. For the second set, our script finds the mean squared velocity at each energy in bins of 0.005 meV, on up to eight randomly shifted k-meshes.", "BoltzTraP2 interpolated the bands from 144 k-points that symmetry leaves distinct, and misses further points near the edges by about 1 meV. As a check, the sums were repeated with those further points in the interpolation, with other random shifts. That changes the given tables of Seebeck coefficients and conductivities by 1% or less, with a coefficient's size taken as at least 86 μV/K and at most 500.", "If the real crystal has a gap, even HSE06 may leave it too narrow or closed, since the structure was relaxed without one, which can move the bonds that set it.", "The undoped crystal's own electrons and holes change the coefficient by 10 μV/K or more up to 10¹⁸ per cm³ at 600 K and up to 10¹⁹ at 900 K, and the second set's often at heavier doping and lower temperature too. Those values hang on the gap, and on giving electrons and holes the same relaxation time.", "A null Seebeck coefficient at one doping is where the Fermi level would lie over 0.5 eV beyond the gap, which wasn't calculated.", "The highest power factor is sought among the dopings of 10¹⁷ to 10²¹ per cm³ that give the coefficient the carriers' own sign, and leave the Fermi level within 0.5 eV of the gap. At 300 and 600 K its coefficient is under 100 μV/K in size, so the carriers' own conduction of heat would leave a poor thermoelectric."]}, "run_times": {"this_property": ["r²SCAN+SOC single point with band energies, 6 runs (8 atoms, 250 k-points): from 20 s (bands at 6 k-points) to 42 s (bands at 99 k-points) on 16 vCPUs (AMD EPYC), summing to 3.1 min.", "Gaussian-process model of a hybrid's correction to the bands, 5 runs: 2 to 4 s each on 4 vCPUs (Intel Xeon), summing to 12 s.", "HSE06+SOC single point with band energies, 4 runs (8 atoms, 3×3×3 k-mesh, light settings): from 92 s (bands at 12 k-points) to 2.2 min (bands at 18 k-points) on 16 vCPUs (AMD EPYC), summing to 7.3 min.", "HSE06+SOC single point with band energies, 2 runs (8 atoms, 3×3×3 k-mesh, bands at 96 k-points, light settings): 20 to 30 min each on 16 vCPUs (Intel Xeon).", "BoltzTraP2, band interpolation and Boltzmann transport, 2 runs (8 atoms, 10 bands): 26 s (144 irreducible k-points) and 29 s (176 irreducible k-points) on 4 vCPUs (AMD EPYC).", "BoltzTraP2, band interpolation and search for valleys (8 atoms, 10 bands, 144 irreducible k-points): 15 s on 4 vCPUs (AMD EPYC).", "Together these used 16 vCPU-hours."]}}